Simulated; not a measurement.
{"formula": "Rb4CaBr6", "space_group": "R-3c", "property": "Seebeck coefficient against doping and temperature", "of": {"carriers": "holes"}, "method": {"name": "Boltzmann equation at a constant relaxation time, on HSE06's bands with spin–orbit coupling, as our own script fitted them to its levels and r²SCAN's", "program": "The DFT code and BoltzTraP2 26.3.1", "known_error": "In our only tests with gaps over 1 eV in r²SCAN, on three oxides and TiCoSb, whose gaps reach 2.2 eV, it fell short of all 14 measured coefficients, typically by a third. Our checks add no k-points between the lines that a note describes, so a value can occasionally be off by several times what they show, above all where many bands cross near an edge, as in a supercell."}, "notes": ["Each mass is that of one parabolic band with as many holes and the same conductivity or Seebeck coefficient.", "The values without an axis are for grains of all orientations side by side.", "While one sign of carrier conducts, the coefficient depends on how the relaxation time changes with energy, and not on its length. The second set of values has scattering in proportion to the density of states, which in doped crystals missed measurements by more, nearly always falling short, and sometimes had the wrong sign.", "Doping only moves the Fermi level in the static crystal's bands, which is crude at 10²¹ per cm³. Phonon drag and polarons are left out, and whether the crystal can be so doped or so heated isn't calculated.", "The remaining notes are on the crystal's structure and ground state.", "The gap of a halide in r²SCAN+rVV10 is typically 25 to 35% too narrow, by our tests."], "caution": "Some of these results are doubtful; see the notes after them.", "values": {"net_doping_per_cm3": [1e+18, 1e+19, 1e+20, 1e+21], "seebeck_coefficient_microvolt_per_K": {"300 K": [614, 417, 229, 81], "600 K": [730, 532, 335, 151], "900 K": [783, 585, 387, 195]}, "seebeck_coefficient_with_scattering_by_density_of_states_microvolt_per_K": {"300 K": [531, 333, 142, -16], "600 K": [652, 454, 257, 73], "900 K": [717, 519, 321, 132]}, "seebeck_coefficient_by_axis_microvolt_per_K": {"a": {"300 K": [609, 412, 224, 82], "600 K": [730, 532, 336, 154], "900 K": [785, 587, 389, 197]}, "c": {"300 K": [638, 441, 250, 79], "600 K": [728, 530, 333, 140], "900 K": [776, 578, 380, 185]}}, "conductivity_over_relaxation_time_1e18_per_ohm_m_s": {"300 K": [0.0052, 0.051, 0.45, 2.3], "600 K": [0.002, 0.02, 0.19, 1.4], "900 K": [0.0012, 0.012, 0.12, 1.0]}, "conductivity_over_relaxation_time_by_axis_1e18_per_ohm_m_s": {"a": {"300 K": [0.0063, 0.062, 0.54, 2.6], "600 K": [0.0023, 0.023, 0.22, 1.7], "900 K": [0.0014, 0.014, 0.14, 1.2]}, "c": {"300 K": [0.003, 0.03, 0.28, 1.6], "600 K": [0.0013, 0.013, 0.12, 0.92], "900 K": [0.00076, 0.0076, 0.074, 0.63]}}, "fermi_level_below_the_valence_band_top_eV": {"300 K": [-0.13, -0.07, -0.01, 0.07], "600 K": [-0.34, -0.22, -0.1, 0.03], "900 K": [-0.58, -0.4, -0.22, -0.03]}, "conductivity_mass_in_electron_masses": {"300 K": [5.4, 5.5, 6.2, 12], "600 K": [14, 14, 15, 20], "900 K": [23, 23, 24, 28]}, "seebeck_mass_in_electron_masses": {"300 K": [2.6, 2.6, 2.6, 2.8], "600 K": [3.1, 3.1, 3.1, 3.1], "900 K": [3.1, 3.1, 3.1, 3.1]}, "highest_power_factor_over_relaxation_time_1e10_W_per_m_K2_s": {"300 K": 2.6, "600 K": 3.4, "900 K": 3.9}, "doping_at_that_power_factor_per_cm3": {"300 K": 2e+20, "600 K": 6e+20, "900 K": 1e+21}, "seebeck_coefficient_at_that_power_factor_microvolt_per_K": {"300 K": 176, "600 K": 188, "900 K": 195}, "gap_of_these_bands_eV": 5.37}, "structure": {"cell": {"a": 13.056, "c": 16.322}, "sites": [["Rb", "6a", 0, 0, 0.25], ["Rb", "18e", 0.3762, 0, 0.25], ["Ca", "6b", 0, 0, 0], ["Br", "36f", 0.0306, 0.1936, 0.3975]], "relaxed_in": "r²SCAN+rVV10", "starting_structure": "a calculated one from the Materials Cloud three-dimensional crystals database, as copied in the data set Massive Atomic Diversity"}, "ground_state": {"method": "r²SCAN+rVV10", "program": "dft", "energy_above_hull_meV_per_atom": 0, "magnetic_order": "none"}, "notes_on_the_results": {"notes": ["The holes are so heavy that they may hop rather than move in bands, which the calculation assumes.", "The bands are r²SCAN's, corrected by a fit to HSE06's own levels at 32 k-points. Near the edges the fit misses a point that is left out of it by about 1 meV, on average.", "The bands have a gap of 5.37 eV, against a gap of 4.88 eV in r²SCAN with spin–orbit coupling.", "Within 0.3 eV of their top, the valence bands have maxima at Γ (one valley), at Γ (one valley, 0.09 eV lower), at the zone-boundary point k = (0, 0.5, 1) (one valley, 0.11 eV lower), at the zone-boundary point k = (0, 0, 1.5) (one valley, 0.18 eV lower) and further off at other points. Here k is in the reciprocal axes of the conventional cell. Valleys with a barrier of under 15 meV between them count as one. Where two bands cross, the interpolation can make the crossing look like a valley.", "The sums count the calculated bands' states within 1.2 eV of the band edges, with BoltzTraP2's limit on the Fermi function's argument (fd._FD_XMAX) set to 60. For the second set, our script finds the mean squared velocity at each energy in bins of 0.005 meV, on up to eight randomly shifted k-meshes.", "BoltzTraP2 interpolated the bands from 213 k-points that symmetry leaves distinct, and misses further points near the edges by about 1 meV. The crystal's lattice planes lie up to 9.3 Å apart, so each k-point near a band edge was put on a line of 12 across the zone, at right angles to those planes. As a check, the sums were repeated with lines of half as many, with other random shifts. That changes the given tables of Seebeck coefficients and conductivities by 3% or less, with a coefficient's size taken as at least 86 μV/K and at most 500.", "The highest power factor is sought among the dopings of 10¹⁷ to 10²¹ per cm³ that give the coefficient the carriers' own sign, and leave the Fermi level within 0.5 eV of the gap. At 900 K it is still rising at one of those limits."]}, "run_times": {"this_property": ["r²SCAN single point, 2 runs (22 atoms): 14 s (3×3×3 k-mesh) and 28 s (54 k-points) on 4 vCPUs (AMD EPYC).", "r²SCAN single point with band energies, 2 runs (22 atoms, 3×3×3 k-mesh): 11 s (bands at 12 k-points) and 18 s (bands at 24 k-points) on 16 vCPUs (AMD EPYC).", "r²SCAN+SOC single point with band energies, 4 runs (22 atoms, 3×3×3 k-mesh): from 21 s (bands at 2 k-points) to 2.3 min (bands at 40 k-points) on 16 vCPUs (Intel Xeon), summing to 4.5 min.", "Gaussian-process model of a hybrid's correction to the bands, 3 runs: 1 to 2 s each on 4 vCPUs (AMD EPYC), summing to 4 s.", "HSE06+SOC single point with band energies, 2 runs (22 atoms, 4 k-points, light settings): 6.7 min (bands at 12 k-points) and 9.4 min (bands at 18 k-points) on 32 vCPUs (Intel Xeon).", "r²SCAN+SOC single point with band energies, 3 runs (22 atoms, 3×3×3 k-mesh): from 3.0 min to 5.6 min (both of those: bands at 56 k-points) on 16 vCPUs (Intel Xeon), summing to 14 min.", "BoltzTraP2, band interpolation and Boltzmann transport, 2 runs (22 atoms, 27 bands): 12 s (147 irreducible k-points) and 13 s (213 irreducible k-points) on 4 vCPUs (AMD EPYC).", "BoltzTraP2, band interpolation and search for valleys (22 atoms, 27 bands, 50 irreducible k-points): 1 s on 4 vCPUs (AMD EPYC).", "Together these used 14 vCPU-hours."]}}